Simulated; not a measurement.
{"formula": "Nb4CTe5", "space_group": "C2/m", "property": "Bader charges", "method": {"name": "r²SCAN, with Bader's analysis of the density", "program": "our DFT code", "known_error": "In our tests on over 100 crystals, our DFT code's and VASP's mean charges of an element differed by 0.01 e in the median, and by about 0.3 e at most, in perchlorates, where our DFT code's match a calculation with all the electrons."}, "notes": ["Sites are numbered by element in the order of the structure's list, and are given only where an element's atoms differ by 0.05 e or more.", "A Bader charge is not an oxidation state: in a salt it's usually smaller, and in an alloy it also counts how the atoms share the space.", "Our own script averages the atoms' charges, and gives any maximum of the density on a bond between two like atoms of a non-metal or metalloid to those atoms.", "Electrons between the atoms, as in an electride, count as an atom's unless the density has a maximum there.", "The values leave out spin–orbit coupling."], "values": {"mean_charges_e": {"Nb": 1.29, "C": -1.92, "Te": -0.65}, "charges_of_unlike_sites_e": {"Te1": -0.72, "Te2": -0.66, "Te3": -0.6}, "mean_basin_volumes_Å3": {"Nb": 14.6, "C": 12.4, "Te": 32.1}}, "structure": {"cell": {"a": 17.036, "b": 3.593, "c": 7.749, "beta": 103.08}, "sites": [["Nb", "4i", 0.1273, 0, 0.0658], ["Nb", "4i", 0.4971, 0, 0.1833], ["C", "2a", 0, 0, 0], ["Te", "2c", 0, 0, 0.5], ["Te", "4i", 0.3296, 0, 0.1728], ["Te", "4i", 0.3405, 0, 0.654]], "relaxed_in": "r²SCAN", "starting_structure": "a calculated one from the Alexandria database"}, "ground_state": {"method": "r²SCAN", "program": "our DFT code", "energy_above_hull_meV_per_atom": 37, "magnetic_order": "none"}, "run_times": {"this_property": ["Our DFT code, r²SCAN single point with Bader charges (10 atoms, 450 k-points): 16 s on 16 vCPUs (AMD EPYC)."]}}